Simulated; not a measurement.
{"material": "amorphous Si₆₆B₃₄ oxynitride with 5% N", "family": "silicate glasses and oxynitrides", "design": {"base": "Si", "second": "B", "second_percent": 34, "third": null, "third_percent": 0, "fourth": null, "fourth_percent": 0, "nitrogen": 5}, "nominal_atomic_percent": {"B": 12.21, "N": 3.2, "O": 60.89, "Si": 23.7}, "method": "One cell of this glass, which learned potentials quenched from the melt and DFT then relaxed. One cell's values scatter about the glass's. Springs kept the hot anions from pairing. So fast a quench leaves more disorder than a real glass has, and the composition may really crystallise or unmix. VASP then calculated the cells in r²SCAN+rVV10 at one k-point, without spin. A cell counts as relaxed if no force is over 0.15 eV/Å. A learned potential proposes how the ions follow a strain or a field, and directions in which it slides are pinned. That can leave one cell's modulus a fifth too high. The moduli are Voigt's averages, an upper bound. Neighbours are counted within 1.32 times the cation's usual distance to its three nearest anions, and their means are over the cations. The mean bond length averages each kind of bond's median. The formation energy is from the elements' crystals and molecules, whose runs had their own cutoff and k-meshes, with no correction. The electrons' responses are plain r²SCAN's. The spectrum is of independent electrons on a finer mesh, with the empty bands raised by HSE06's shift. Tauc's line is fitted where α is 30,000 to 200,000 per cm, and no gap is given where it ends well below the cells' lowest transitions. The index is at 633 nm, from ε∞ in a finite field, with that spectrum's dispersion.", "check_against_measurements": {"summary": "Against measurements on dense films and bulk glasses of oxides and oxynitrides, this method's mean error, and its root-mean-square error in a change, were: density 1% low and 5% (45 cases); Young's modulus 18% low and 21% (29 cases); index 1% high and 3% (34 cases); dielectric constant κ 3% low and 37% (76 cases); Tauc gap 13% low and 23% (31 cases, and 1 with no value). Over amorphous materials of all sorts, they were 1% high and 2% for 50 bond lengths, and 1% high and 13% for 53 coordination numbers. No formation energy or thermal conductivity was compared.", "properties": {"density": {"bar": "met", "least_change_taken_as_resolved": "12%"}, "Young's modulus": {"bar": "missed, with an error in a change of 21% (23% among films), against a bar of 11% and 64% for predicting no change", "least_change_taken_as_resolved": "26%"}, "refractive index": {"bar": "missed, with an error in a change of 4.1% among films, against a bar of 3.5% and 19% for predicting no change", "least_change_taken_as_resolved": "7%"}, "dielectric constant κ": {"bar": "missed, with an error in a change of 37% (45% among films), against a bar of 15% and 90% for predicting no change", "least_change_taken_as_resolved": "57%"}, "Tauc gap": {"bar": "missed, with an error in a change of 23%, against a bar of 9% and 39% for predicting no change", "least_change_taken_as_resolved": "26%"}, "mean bond length": {"bar": "missed, with an error in a change of 2.7% among films, against a bar of 2% and 22% for predicting no change", "least_change_taken_as_resolved": "4%"}, "mean coordination number": {"bar": "missed, with an error in a change of 13% (15% among films), against a bar of 10% and 69% for predicting no change", "least_change_taken_as_resolved": "17%"}}}, "caution": "Some of these results are doubtful; see the notes after them.", "atoms_in_the_cell": {"B": 12, "N": 4, "O": 60, "Si": 24}, "density_g_per_cm3": 2.187, "youngs_modulus_gpa": 53.327, "mean_coordination": 3.611, "mean_bond_length_angstrom": 1.559, "formation_energy_ev_per_atom": -2.696, "static_dielectric_constant": 3.911, "refractive_index": 1.503, "tauc_gap_ev": 7.378, "bulk_modulus_gpa": 36.668, "shear_modulus_gpa": 21.202, "electronic_dielectric_constant": 2.232, "hse06_gap_between_levels_at_gamma_ev": 5.942, "failures": [], "structure_from_the_learned_potential": {"cubic_cell_side_angstrom": 11.145, "positions_angstrom": {"B": [[3.087, 8.029, 7.574], [10.46, 4.727, 10.725], [8.737, 6.977, 6.873], [5.24, 9.322, 0.869], [6.115, 2.771, 5.794], [11.039, 2.415, 2.482], [9.157, 10.98, 5.855], [3.127, 6.49, 3.804], [2.11, 0.899, 11.063], [2.218, 2.39, 7.908], [4.094, 1.097, 1.695], [0.749, 1.934, 4.65]], "N": [[3.151, 4.016, 0.794], [3.419, 6.475, 2.375], [9.955, 9.78, 5.796], [8.083, 8.907, 3.749]], "O": [[9.738, 4.753, 0.753], [8.051, 9.398, 9.862], [6.287, 1.578, 9.99], [1.523, 8.376, 1.965], [1.074, 2.994, 7.715], [5.833, 10.659, 3.816], [2.143, 7.324, 4.27], [9.803, 4.93, 9.536], [6.37, 5.642, 4.024], [1.606, 9.929, 4.014], [9.582, 0.93, 6.543], [1.55, 9.928, 6.576], [7.94, 11.093, 5.256], [0.643, 4.473, 10.761], [3.299, 1.863, 8.109], [5.542, 4.014, 5.895], [2.543, 7.035, 11.075], [8.468, 5.751, 7.421], [5.463, 1.806, 5.088], [7.25, 4.151, 9.205], [1.611, 10.957, 10.389], [0.528, 3.214, 5.094], [8.851, 8.932, 1.163], [8.151, 2.807, 0.085], [1.445, 1.086, 5.438], [5.428, 10.265, 11.035], [10.951, 10.208, 8.428], [9.054, 7.123, 5.556], [5.643, 6.605, 6.359], [9.758, 3.439, 6.892], [7.717, 0.123, 0.535], [7.704, 6.732, 2.069], [7.327, 2.525, 6.379], [0.251, 1.524, 3.464], [1.04, 6.384, 8.988], [10.776, 8.114, 3.815], [0.842, 3.229, 1.962], [8.622, 8.098, 7.668], [10.159, 10.687, 10.864], [2.696, 8.416, 8.828], [3.698, 10.974, 5.292], [5.399, 1.283, 1.307], [3.825, 5.67, 4.655], [6.406, 9.084, 5.862], [8.503, 1.949, 8.678], [0.539, 8.595, 10.337], [2.536, 6.932, 6.964], [7.814, 4.122, 2.408], [7.818, 6.713, 9.771], [3.843, 1.125, 3.047], [0.097, 7.867, 7.066], [5.6, 5.117, 1.54], [6.255, 8.838, 1.653], [1.531, 2.103, 10.846], [3.972, 8.883, 1.094], [3.119, 0.731, 0.824], [6.159, 8.236, 8.385], [9.741, 2.413, 2.09], [0.442, 5.306, 6.611], [4.088, 8.676, 6.938]], "Si": [[0.27, 10.163, 9.99], [4.726, 0.61, 4.314], [7.014, 9.924, 4.63], [0.038, 9.489, 7.0], [1.598, 3.512, 0.538], [6.201, 0.545, 0.104], [9.477, 8.472, 4.724], [5.333, 5.469, 5.252], [8.324, 5.361, 9.007], [7.721, 8.346, 2.157], [4.001, 5.105, 1.549], [7.657, 8.129, 8.98], [8.857, 3.528, 1.331], [2.87, 7.743, 1.345], [6.88, 5.426, 2.519], [1.695, 7.598, 9.827], [1.012, 6.572, 7.38], [0.155, 3.73, 6.576], [5.593, 8.145, 6.868], [8.735, 2.208, 7.096], [7.512, 2.63, 9.763], [2.106, 10.761, 5.312], [1.188, 8.447, 3.543], [8.7, 10.085, 0.036]]}}, "structure_relaxed_by_dft": {"cubic_cell_side_angstrom": 11.137, "positions_angstrom": {"B": [[3.075, 8.025, 7.562], [10.462, 4.732, 10.727], [8.731, 6.974, 6.859], [5.234, 9.31, 0.872], [6.114, 2.773, 5.805], [11.054, 2.386, 2.468], [9.149, 10.98, 5.854], [3.131, 6.493, 3.798], [2.111, 0.893, 11.046], [2.188, 2.342, 7.898], [4.084, 1.106, 1.701], [0.74, 1.91, 4.65]], "N": [[3.178, 3.994, 0.778], [3.398, 6.459, 2.363], [9.946, 9.781, 5.788], [8.08, 8.915, 3.737]], "O": [[9.739, 4.751, 0.766], [8.053, 9.411, 9.847], [6.269, 1.588, 9.985], [1.514, 8.374, 1.953], [1.088, 3.017, 7.702], [5.828, 10.662, 3.796], [2.157, 7.341, 4.262], [9.796, 4.937, 9.541], [6.387, 5.657, 4.042], [1.609, 9.934, 4.005], [9.576, 0.938, 6.548], [1.555, 9.902, 6.568], [7.929, 11.092, 5.257], [0.655, 4.477, 10.762], [3.228, 1.738, 8.099], [5.539, 4.018, 5.895], [2.534, 7.023, 11.06], [8.468, 5.748, 7.415], [5.462, 1.805, 5.102], [7.247, 4.15, 9.2], [1.616, 10.936, 10.381], [0.482, 3.187, 5.089], [8.849, 8.93, 1.151], [8.138, 2.813, 0.101], [1.447, 1.078, 5.448], [5.418, 10.262, 11.035], [10.946, 10.203, 8.415], [9.044, 7.123, 5.542], [5.644, 6.611, 6.37], [9.745, 3.442, 6.922], [7.712, 0.132, 0.531], [7.72, 6.727, 2.069], [7.316, 2.526, 6.409], [0.264, 1.495, 3.455], [1.024, 6.372, 8.971], [10.773, 8.111, 3.811], [0.876, 3.187, 1.946], [8.616, 8.096, 7.659], [10.161, 10.698, 10.854], [2.677, 8.403, 8.819], [3.706, 10.962, 5.292], [5.393, 1.286, 1.308], [3.838, 5.671, 4.644], [6.392, 9.082, 5.844], [8.5, 1.936, 8.697], [0.52, 8.582, 10.324], [2.527, 6.922, 6.95], [7.827, 4.119, 2.434], [7.808, 6.721, 9.761], [3.843, 1.147, 3.056], [0.084, 7.858, 7.051], [5.611, 5.118, 1.566], [6.252, 8.82, 1.651], [1.537, 2.101, 10.805], [3.967, 8.865, 1.101], [3.105, 0.746, 0.834], [6.153, 8.259, 8.378], [9.75, 2.407, 2.084], [0.427, 5.303, 6.582], [4.073, 8.679, 6.925]], "Si": [[0.271, 10.154, 9.977], [4.726, 0.618, 4.317], [7.007, 9.926, 4.619], [0.034, 9.48, 6.987], [1.616, 3.501, 0.522], [6.191, 0.549, 0.104], [9.469, 8.473, 4.712], [5.338, 5.478, 5.261], [8.32, 5.365, 9.002], [7.723, 8.343, 2.152], [4.01, 5.093, 1.545], [7.651, 8.14, 8.969], [8.859, 3.527, 1.344], [2.856, 7.733, 1.335], [6.896, 5.427, 2.539], [1.678, 7.583, 9.816], [1.001, 6.564, 7.361], [0.14, 3.728, 6.569], [5.581, 8.158, 6.864], [8.727, 2.206, 7.115], [7.504, 2.633, 9.771], [2.114, 10.747, 5.314], [1.19, 8.452, 3.534], [8.703, 10.092, 0.033]]}}, "notes_on_the_results": {"known_limit": "Over the 6 cells of amorphous Si₆₆B₃₄ oxynitride with 5% N, 4 of the 74 B atoms have only two neighbours. The learned potential's fast quench often leaves such atoms, so boron's coordination here, and the properties that depend on it, needn't be a real glass's."}, "run_times": ["melt and quench on the learned potential PET-MAD-S 1.6 (with VASP's single points, to correct its pressure), 6 runs (98 to 103 atoms): 6,186 to 8,020 s each on 4 vCPUs (AMD EPYC).", "r²SCAN+rVV10 relaxation in VASP, 6 runs (98 to 103 atoms): 346 to 1,033 s each on 16 vCPUs (AMD EPYC).", "r²SCAN response to a field in VASP, 4 runs (98 to 103 atoms): 1,071 to 2,017 s each on 16 vCPUs (AMD EPYC, Intel Xeon).", "r²SCAN+rVV10 force constants in VASP, 4 runs (98 to 103 atoms): 376 to 825 s each on 16 vCPUs (AMD EPYC, Intel Xeon).", "r²SCAN+rVV10 elastic constants in VASP, 6 runs (98 to 103 atoms): 587 to 1,215 s each on 16 vCPUs (AMD EPYC, Intel Xeon).", "HSE06 levels in VASP, 4 runs (98 to 103 atoms): 77 to 177 s each on 16 vCPUs (AMD EPYC).", "r²SCAN optical spectrum in VASP, 4 runs (98 to 103 atoms): 506 to 832 s each on 16 vCPUs (AMD EPYC).", "r²SCAN response to a field in VASP (again, by damped steps, as the Born charges had missed their sum rule), 3 runs (98 to 103 atoms): 1,675 to 2,417 s each on 16 vCPUs (AMD EPYC, Intel Xeon)."]}